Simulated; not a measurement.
{"formula": "Ba2OSe", "space_group": "I-42d", "property": "effective masses", "method": {"name": "r²SCAN+rVV10 without spin–orbit coupling or phonons, as the bare bands' conductivity masses, averaged over each edge's carriers at 300 K", "program": "The DFT code and BoltzTraP2 26.3.1", "known_error": "In our tests against HSE06 with spin–orbit coupling, r²SCAN's mean masses were 8% off for the electrons of 12 semiconductors and 13% off for the holes of nine, which were mostly too light."}, "notes": ["A carrier's mass is the harmonic mean over directions.", "The distance to the next band is the least at one k-point, among the states within 0.1 eV of the edge.", "Coordinates of k are in the reciprocal axes of the conventional cell.", "The remaining notes are on the crystal's structure and ground state.", "The gap in r²SCAN+rVV10 is typically 20 to 30% too narrow, by our tests."], "caution": "The crystal's structure or ground state is in some doubt; see the notes after the results.", "values": {"electron_mass_mₑ": 0.33, "electron_masses_by_direction_mₑ": {"in the ab plane": 0.37, "along c": 0.26}, "electron_density_of_states_mass_mₑ": 0.32, "effective_density_of_conduction_states_at_300_K_per_cm3": 4.6e+18, "conduction_bottom_at": "Γ", "distance_to_the_next_conduction_band_eV": 0.64, "hole_mass_mₑ": 2.6, "hole_masses_by_direction_mₑ": {"in the ab plane": 2.1, "along c": 5.5}, "hole_density_of_states_mass_mₑ": 8.8, "effective_density_of_valence_states_at_300_K_per_cm3": 6.5e+20, "valence_top_at": "zone-boundary point k = (0.5, 0, 0.5)", "distance_to_the_next_valence_band_eV": 0.0}, "structure": {"cell": {"a": 7.501, "c": 8.413}, "sites": [["Ba", "8d", 0.1775, 0.25, 0.125], ["O", "4a", 0, 0, 0], ["Se", "4b", 0, 0, 0.5]], "relaxed_in": "r²SCAN+rVV10", "starting_structure": "a calculated one from the Alexandria database"}, "ground_state": {"method": "r²SCAN+rVV10", "program": "dft", "energy_above_hull_meV_per_atom": 123, "magnetic_order": "none"}, "notes_on_the_results": {"notes": ["The remaining notes are on the crystal's structure and ground state.", "Another structure of this formula, one built by analogy with a form of Ba₂OTe, in space group P4/nmm, lies 95 meV per atom below the crystal."]}, "run_times": {"this_property": ["r²SCAN+rVV10 single point with band energies, 2 runs (8 atoms, 45 k-points): 18 s (bands at 30 k-points) and 33 s (bands at 55 k-points) on 4 vCPUs (Intel Xeon).", "r²SCAN+rVV10 single point with band energies, 4 runs (8 atoms, 45 k-points): from 8 s (bands at 320 k-points) to 32 s (bands at 258 k-points) on 16 vCPUs, summing to 71 s.", "BoltzTraP2, band interpolation and Boltzmann transport (8 atoms, 6 bands, 473 irreducible k-points): 9 s on 4 vCPUs (AMD EPYC).", "Together these used 23 vCPU-minutes."]}}